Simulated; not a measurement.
{"formula": "LaHPo", "space_group": "P-6m2", "property": "point defect", "of": {"defect": "Ti on La's site"}, "method": {"name": "r²SCAN supercell at one k-point, searched from several starting structures in PBEsol, corrected for its size, and set against HSE06's band edges", "program": "VASP 6.6.1, with our DFT code for the band edges and the permittivity, and pydefect 0.10.1 for the correction", "known_error": "Twenty donors' levels were 0.15 eV from measured ones on average, but the seven deeper than 0.1 eV were 0.4 off and the worst 1.4; formation energies were 0.5 eV off for Schottky and Frenkel pairs, nearly all in halides, and a like calculation of neutral oxygen vacancies was 0.8 eV off."}, "notes": ["Charges from +1 to −3 were calculated, in a supercell of 48 atoms whose images lie 11.4 Å apart. There, at one mean-value k-point, away from Γ, VASP relaxed 21 defect structures with PBEsol, and then, with r²SCAN, the best at each charge that the defect held. A relaxation stops, often at its first step in the second functional, once it is predicted to gain under 4 meV more in the first or 8 meV in the second, and that gain is counted. One that runs out of steps may have up to 50 meV left. The size correction (after Kumagai and Oba) uses a static permittivity of 14.4 to 16.9 by axis.", "H₂ is taken as no richer than at 1000 K and 1 bar, and all else is at 0 K.", "Each charge's spin was chosen at a k-point that splits degenerate levels, and in PBEsol unless another came close there, so a higher one may be the true one. Only the nearest neighbours are listed, so longer bonds may be left out.", "The remaining notes are on the crystal's structure and ground state.", "Nearly all the compounds of Po from which the hull is built are copies of like elements' compounds, so a missing competing phase is likelier than usual.", "Without spin–orbit coupling, the gap in r²SCAN of a compound of Pb, Bi or Po can be far wider than the real one, as it is in PbTe and Bi₂Te₃.", "With spin–orbit coupling a gap in r²SCAN is usually too narrow, so it needn't be nearer the real one than the gap without."], "caution": "Some of these results are doubtful; see the notes after them.", "structure": {"cell": {"a": 4.294, "c": 4.568}, "sites": [["La", "1a", 0, 0, 0], ["H", "1c", "1/3", "2/3", 0], ["Po", "1f", "2/3", "1/3", 0.5]], "relaxed_in": "r²SCAN", "starting_structure": "a guess, made by putting other elements into another crystal's structure, with its cell estimated from like compounds, by learned potentials and a fit to DFT's volumes"}, "values": {"host_band_gap_eV": 2.23, "stable_charges": [1, 0, -1], "transition_levels": [{"charges": "+1/0", "above_valence_band_eV": 1.42, "below_conduction_band_eV": 0.82}, {"charges": "0/-1", "above_valence_band_eV": 1.75, "below_conduction_band_eV": 0.48}], "formation_energy_with_fermi_level_at_valence_band_top_eV": {"+1": 1.16, "0": 2.57, "-1": 4.32, "-2": 6.9}, "formation_energy_with_fermi_level_in_mid_gap_eV": 2.27, "growth_for_these_energies": {"favours_the_defect": "most", "chemical_potentials_from_elements_at_0_K_eV": {"Ti": -0.21, "La": -1.67}, "in_equilibrium_with": ["H₂ gas at 1000 K and 1 bar", "solid La₂Po₃ (structure by analogy)", "solid TiH₂ from the Materials Project"]}, "unpaired_electrons": {"+1": 0, "0": 1, "-1": 2}, "capture_of_a_carrier": {"charge_before": 0, "captures": "hole", "zero_phonon_line_eV": 1.42, "relaxation_energy_eV": 0.65, "mean_phonon_energy_meV": 40, "huang_rhys_factor": 16.4, "classical_barrier_to_nonradiative_capture_eV": 0.22, "emission_peak_if_radiative_eV": 0.77, "emission_width_at_300_K_eV": 0.47}}, "ground_state": {"method": "r²SCAN", "program": "our DFT code", "energy_above_hull_meV_per_atom": 0, "magnetic_order": "none"}, "notes_on_the_results": {"notes": ["Aligned by the mean electrostatic potential, HSE06's valence-band top lies 0.19 eV below r²SCAN's, and its conduction-band bottom 0.09 eV above r²SCAN's, whose gap is 1.95 eV with the supercell's settings. These values leave out spin–orbit coupling, which narrows the ground state's gap by 0.59 eV. Unless it is said below, a deep level stays put while those edges move, so its depth changes by that edge's shift.", "At a charge of +1, it has 3 H at 1.88 Å and 6 Po at 3.24 Å, where La had 3 H at 2.48 Å and 6 Po at 3.37 Å. At a charge of 0, with one unpaired electron and 90% of the atoms' spin on one Ti, it has 2 H at 1.92 Å and 6 Po at 2.97 to 3.47 Å, where La had 3 H at 2.48 Å and 6 Po at 3.37 Å (of which 1 H is now 3.31 Å away), and lies 0.5 Å off the site. At a charge of −1, with two unpaired electrons and 93% of the atoms' spin on one Ti, it has 2 H at 2.02 Å and 4 Po at 2.91 to 3.39 Å, where La had 3 H at 2.48 Å and 6 Po at 3.37 Å (of which 1 H is now 3.44 Å away and 2 Po are now 3.72 Å away), and lies 0.6 Å off the site.", "At a charge of 0 the defect can capture a hole from the valence-band top, which frees 1.42 eV. The atoms then move, by 4.5 amu^½ Å in mass-weighted distance, and give 0.65 eV to phonons, so the emission peaks at 0.77 eV. Of that relaxation, 0.06 eV is the correction for the cell's size, mostly for the ions' polarisation beyond it. The motion and its forces are only those within the cell. By the forces that set off that motion, the phonons' mean energy is 40 meV, and so the Huang–Rhys factor is 16. That makes the band 0.38 eV wide at half its height in the cold, and 0.47 eV at 300 K. The two states' parabolas cross 0.22 eV up, which is the classical barrier to capture without light. Any error in HSE06's gap passes into these energies. Stiff modes rule the phonons' mean energy, so the Huang–Rhys factor is a lower bound. In our tests in GaN, this method's emission peaks were 0.15 to 0.9 eV too low.", "Where Ti has a partly filled d or f shell, its levels are less sure, since r²SCAN misplaces such a shell. Much of the conduction-band bottom lies on La, whose 4f levels r²SCAN misplaces, so the defect's levels are less sure than usual."]}, "run_times": {"this_property": ["Our DFT code, r²SCAN single point (3 atoms, 135 k-points): 2 s on 4 vCPUs (Intel Xeon).", "Our DFT code, HSE06 single point with band energies (3 atoms, 135 k-points, bands at 4 k-points): 14 s on 16 vCPUs (AMD EPYC).", "Our DFT code, r²SCAN single point with band energies (3 atoms, 7×7×7 k-mesh, bands at 4 k-points): 3 s on 4 vCPUs (AMD EPYC).", "Our DFT code, r²SCAN DFPT Γ-point phonons, permittivity and Born charges with their ground state (3 atoms, 294 k-points, 384-point k-mesh for the field's response in a reduced basis, 1,440-point k-mesh for the sum of the electric susceptibility): 73 s on 4 vCPUs (AMD EPYC).", "pydefect, finite-size charge corrections, 24 runs: 1 to 3 s each on 4 vCPUs, summing to 57 s.", "Its runs, timed or not, include those on the perfect crystal, and any on an element, but not those behind its hull of competing phases."]}}